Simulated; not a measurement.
{"formula": "AgAu6In2", "space_group": "P4_2/mnm", "property": "relaxed structure and formation energy", "method": {"name": "r²SCAN", "program": "dft", "known_error": "On alloys and other crystals with few anions or none in our tests, it missed measured formation enthalpies by 0.05 eV per atom and volumes by 1.5% on average. Its competing phases and elements may have used any of our builds. Put on one zero, their energies agreed within 0.13 meV per atom in nine of ten, but about one magnetic run in fifty ended in another state."}, "notes": ["A learned potential took the relaxation's first steps, and DFT finished it. No distortion of lower symmetry was looked for, except any that an order of spins or orbitals brings, so the crystal may be unstable against one.", "The values with spin–orbit coupling rest on a further run, with no atom moved. All the others leave it out.", "The hull is built from a list of measured and predicted phases of these elements, in the same method. Most of those were relaxed by a learned potential and then loosely by DFT, which in a few left the potential's cell as it was.", "In our tests the cohesive energies of 22 transition metals missed by 0.4 eV per atom on average, and a compound carries its elements' errors in proportion.", "The states at the Fermi level are averaged over about 0.1 eV.", "A label such as Au1 counts that element's sites, in the structure's order.", "The formation energy is relative to fcc Ag, fcc Au and tetragonal In.", "Our list of phases has no other structure of this formula, so none was compared."], "structure": {"cell": {"a": 8.879, "c": 4.162}, "sites": [["Ag", "2a", 0, 0, 0], ["Au", "4f", 0.3388, 0.3388, 0], ["Au", "8i", 0.0014, 0.6683, 0], ["In", "4g", 0.3279, 0.6721, 0]], "relaxed_in": "r²SCAN", "before_relaxation": {"source": "a calculated one from the Alexandria database", "space_group": "P4_2/mnm", "cell": {"a": 9.036, "c": 4.144}, "sites": [["Ag", "2a", 0, 0, 0], ["Au", "4f", 0.338, 0.338, 0], ["Au", "8i", 0.0047, 0.6675, 0], ["In", "4g", 0.3286, 0.6714, 0]]}}, "values": {"formation_energy_eV_per_atom": -0.131, "energy_above_hull_meV_per_atom": 20, "cohesive_energy_eV_per_atom": 3.26, "band_gap_eV": 0.0, "states_at_fermi_level_per_eV_per_atom": 0.24, "unenhanced_sommerfeld_coefficient_mJ_per_K2_per_mol_of_atoms": 0.57, "density_g_per_cm3": 15.38, "volume_Å3_per_atom": 18.23, "magnetic_order": "none", "formation_energy_with_spin_orbit_eV_per_atom": -0.131, "band_gap_with_spin_orbit_eV": 0.0, "states_at_fermi_level_with_spin_orbit_per_eV_per_atom": 0.24, "dimensions_of_bonding": 3, "is_polar": false, "nearest_neighbours_Å": {"Ag–Au": 2.9, "Au–In": 2.9}, "neighbours": {"Ag": "8 Au (4 at 2.90 and 4 at 2.95 Å) and 4 In at 3.00 Å [cuboctahedron]", "Au1": "2 Ag at 2.90 Å, 6 Au (4 at 2.94 and 2 at 3.02 Å) and 4 In (2 at 2.95 and 2 at 2.96 Å) [cuboctahedron]", "Au2": "3 In (1 at 2.90 and 2 at 2.95 Å), 8 Au at 2.94 to 3.02 Å and 1 Ag at 2.95 Å [cuboctahedron]", "In": "10 Au (2 at 2.90, 6 at 2.95 and 2 at 2.96 Å) and 2 Ag at 3.00 Å [cuboctahedron]"}, "lowest_mixture_of_other_formulas": [{"formula": "AgAu3", "space_group": "Pm-3m", "share_of_atoms": 0.444, "formation_energy_eV_per_atom": -0.06, "structure_is_from": "the Materials Project"}, {"formula": "AuIn", "space_group": "Cmcm", "share_of_atoms": 0.349, "formation_energy_eV_per_atom": -0.28, "structure_is_from": "our own calculations"}, {"formula": "Au10In3", "space_group": "P6_3/m", "share_of_atoms": 0.206, "formation_energy_eV_per_atom": -0.131, "structure_is_from": "the Materials Project"}], "energy_above_that_mixture_meV_per_atom": 20}, "notes_on_the_results": {"notes": ["The relaxed crystal is itself among the listed phases, one from Alexandria.", "No lower state came from starting with parallel spins."]}, "run_times": {"relaxation_and_ground_state": ["The learned potential PET-MAD, first guess at the structure, which DFT may not use (18 atoms): 12 s on 4 vCPUs (AMD EPYC).", "r²SCAN single point, 5 runs (18 atoms): from 21 s (108 k-points, light settings) to 48 s (256 k-points) on 4 vCPUs (Intel Xeon), summing to 2.9 min.", "r²SCAN relaxation (18 atoms, 108 k-points, 5 steps): 39 s on 16 vCPUs (Intel Xeon).", "r²SCAN single point with band energies (18 atoms, 160 k-points, bands at 93 k-points): 37 s on 16 vCPUs (Intel Xeon).", "r²SCAN single point with density of states (18 atoms, 64 k-points, 512-point k-mesh for the density of states): 23 s on 16 vCPUs (Intel Xeon).", "r²SCAN+SOC single point with density of states (18 atoms, 64 k-points, 512-point k-mesh for the density of states): 75 s on 16 vCPUs (Intel Xeon).", "Together these used 59 vCPU-minutes."]}}